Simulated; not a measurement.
{"formula": "BaV2O2F8", "space_group": "P-1", "property": "electronic permittivity and Born charges", "method": {"name": "HSE06 perturbation theory, with the ions held, on the structure from r²SCAN+rVV10", "program": "dft", "known_error": "In our tests of HSE06 on 19 crystals without moments, the electronic permittivity was typically 2% from the measured one, and at worst 35% too low."}, "notes": ["The indices and the reflectance, at normal incidence, hold well below the gap and above the vibrations, and the polarisability is by Clausius and Mossotti's relation. A single permittivity is a mean over directions, and the single index and the reflectance follow from the mean electronic permittivity. The principal indices are listed lowest first, and the birefringence is their spread.", "Tensors have x along a and y in the plane of a and b, and a Born tensor is that of the atom at its site's listed position, with a row for each direction of the field. An element's sites are numbered in the structure's order.", "The structure's stability wasn't tested in HSE06.", "The remaining notes are on the crystal's structure and ground state.", "In our tests on thirteen oxides of pentavalent V, the gap in r²SCAN was from 13% narrower than the measured one to 30% wider, and more often wider."], "caution": "The crystal's structure or ground state is in some doubt; see the notes after the results.", "values": {"electronic_permittivity": 2.61, "refractive_index": 1.62, "principal_refractive_indices": [1.59, 1.612, 1.645], "birefringence": 0.055, "reflectance_below_the_gap": 0.055, "electronic_polarisability_Å3_per_formula_unit": 14.2, "electronic_permittivity_tensor": [[2.54, 0, -0.04], [0, 2.6, -0.01], [-0.04, -0.01, 2.7]], "born_charges_e": [{"site": "Ba", "mean": 3.0, "tensor": [[2.81, 0.11, -0.41], [-0.18, 3.13, -0.13], [0.1, 0.09, 3.07]]}, {"site": "V", "mean": 3.96, "tensor": [[3.89, -0.1, 0.39], [0.07, 4.14, 0.07], [0.09, -0.08, 3.85]]}, {"site": "O", "mean": -1.01, "tensor": [[-0.64, -0.05, 0.45], [-0.03, -0.45, 0.02], [0.5, 0.01, -1.93]]}, {"site": "F1", "mean": -1.04, "tensor": [[-1.56, -0.57, -0.07], [-0.57, -1.0, 0.09], [-0.03, 0.07, -0.56]]}, {"site": "F2", "mean": -1.08, "tensor": [[-0.95, 0.67, 0.08], [0.68, -1.67, -0.26], [0.06, -0.17, -0.62]]}, {"site": "F3", "mean": -1.16, "tensor": [[-1.13, -0.38, -0.43], [-0.38, -0.9, -0.34], [-0.49, -0.33, -1.46]]}, {"site": "F4", "mean": -1.17, "tensor": [[-1.0, 0.37, -0.22], [0.32, -1.68, 0.49], [-0.18, 0.46, -0.83]]}]}, "structure": {"cell": {"a": 4.838, "b": 5.926, "c": 6.603, "alpha": 107.63, "beta": 107.34, "gamma": 93.85}, "sites": [["Ba", "1a", 0, 0, 0], ["V", "2i", 0.3256, 0.3494, 0.7151], ["O", "2i", 0.3539, 0.2678, 0.4745], ["F", "2i", -0.0325, 0.2023, 0.6722], ["F", "2i", 0.1896, 0.626, 0.7365], ["F", "2i", 0.3119, 0.4667, 0.0977], ["F", "2i", 0.5414, 0.8891, 0.1761]], "relaxed_in": "r²SCAN+rVV10", "starting_structure": "a guess, made by putting other elements into another crystal's structure, and relaxing or resizing it with learned potentials"}, "ground_state": {"method": "r²SCAN+rVV10", "program": "dft", "energy_above_hull_meV_per_atom": 0, "magnetic_order": "none"}, "notes_on_the_results": {"notes": ["The remaining notes are on the crystal's structure and ground state.", "The crystal's strongest bonds, judged by their lengths, formed layers before its relaxation, and now form a three-dimensional network."]}, "run_times": {"this_property": ["HSE06 single point (13 atoms, 18 k-points): 11 s on 16 vCPUs (Intel Xeon).", "HSE06 DFPT permittivity and Born charges with their ground state (13 atoms, 18 k-points, further k-points of its own for the field's response): 62 s on 16 vCPUs (Intel Xeon).", "Together these used 19 vCPU-minutes."]}}